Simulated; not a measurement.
{"formula": "ZnSb2O6", "space_group": "P4_2/mnm", "property": "relaxed structure and ground state", "method": {"name": "r²SCAN", "program": "ABINIT 10.8.3", "in_general": "The crystal is relaxed with density functional theory in ABINIT, a plane-wave PAW code, using r²SCAN, a meta-GGA functional, with spin. DFT starts from a learned potential's guess (PET-MAD or PET-OMat) where that lies near the starting structure, and from the starting structure too where the guess goes far. A few collinear magnetic orders are tried wherever a moment survives, and the relaxation keeps the starting symmetry unless such an order lowers it. All this is at 0 K, for perfectly ordered crystals, without zero-point energy, spin–orbit coupling, a Hubbard U or long-range dispersion forces. ABINIT's PAW files are the JTH set, which was made with PBE.", "caveats": ["With this program's PAW files, the formation energies of some oxides, nitrides and fluorides lay 0.04 to 0.07 eV per atom from another program's in tests."]}, "values": {"volume_Å3_per_atom": 11.28, "density_g_per_cm3": 6.62, "formation_energy_eV_per_atom": -1.611, "band_gap_eV": 1.7, "least_direct_gap_eV": 1.73, "magnetic_order": "none"}, "structure": {"cell": {"a": 4.676, "c": 9.283}, "sites": [["Zn", "2a", 0, 0, 0], ["Sb", "4e", 0, 0, 0.3321], ["O", "4f", 0.3115, 0.3115, 0], ["O", "8j", 0.3004, 0.3004, 0.3264]], "relaxed_in": "r²SCAN", "starting_structure": "a measured one from the Crystallography Open Database", "before_relaxation": {"space_group": "P4_2/mnm", "cell": {"a": 4.664, "c": 9.263}, "sites": [["Zn", "2a", 0, 0, 0], ["Sb", "4e", 0, 0, 0.3322], ["O", "4f", 0.315, 0.315, 0], ["O", "8j", 0.304, 0.304, 0.325]]}}, "measured": ["Measured at an unlisted temperature: a = 4.664 Å and c = 9.263 Å (Ercit et al., The Canadian Mineralogist, 2002; COD 9004697). The relaxed volume is 0.7% larger. In the measured cell, the relaxed fractional coordinates put every atom within 0.03 Å of its measured place."], "notes_on_the_results": {"notes": ["Relaxed ZnSb₂O₆: space group P4_2/mnm, 18 atoms in the primitive cell, 11.28 Å³ per atom, 6.62 g/cm³", "Neighbours: Zn has 6 O (2 at 2.06 and 4 at 2.08 Å) [ZnO₆ octahedron, angles 79 to 101°]. Sb has 6 O (2 at 1.98, 2 at 1.99 and 2 at 2.00 Å) [SbO₆ octahedron, angles 77 to 99°]. O1 has 2 Sb at 2.00 Å and 1 Zn at 2.06 Å. O2 has 2 Sb at 1.98 and 1.99 Å and 1 Zn at 2.08 Å. The shortest Zn–Sb distance is 3.08 Å and Sb–Sb 3.12 Å.", "Formation energy: −1.611 eV per atom, from hcp Zn (space group P6_3/mmc), rhombohedral Sb (space group R-3m) and O₂ molecules.", "Magnetism: no moments survive from a start with parallel spins.", "Band gap (r²SCAN): 1.70 eV, indirect, from a point near k = (0.43, 0, 0) to Γ. The least direct gap is 1.73 eV, at Γ. Here k is in the reciprocal axes of the conventional cell."]}, "run_times": {"this_calculation": ["ABINIT, r²SCAN single point, 2 runs (18 atoms): 3.1 min (100 k-points) and 4.5 min (32 k-points, spin-polarised, light settings) on 16 vCPUs (AMD EPYC).", "The learned potential PET-OMat, finite-difference Hessian to precondition DFT's relaxation (18 atoms): 10 s on 4 vCPUs (AMD EPYC).", "ABINIT, r²SCAN relaxation (18 atoms, 32 k-points, 2 steps): 4.8 min on 16 vCPUs (AMD EPYC).", "ABINIT, r²SCAN single point with band energies (18 atoms, 75 k-points, bands at 74 k-points): 4.0 min on 16 vCPUs (AMD EPYC).", "Together these used 4.4 vCPU-hours."]}}